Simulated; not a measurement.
{"formula": "Ni3PtSi4", "space_group": "P2_1/m", "property": "phonon spectrum", "method": {"name": "harmonic phonons by finite displacements in r²SCAN", "program": "The DFT code for the forces and phonopy 4.13 for the interpolation, with our own scripts for the force constants and sums", "known_error": "In our tests on crystals that r²SCAN makes metals without moments, the entropy at 298 K was typically 2% from the measured one and at worst 13% too low (13 crystals), the highest optical frequency at Γ, without any longitudinal shift, typically 4% and at worst 14% (14), and the zone's boundary wasn't tested."}, "notes": ["The force constants are from frozen waves at 10 distinct wavevectors, on a superlattice that is at least 12 Å across.", "The k-mesh stands for a supercell 46 Å across, and not the 48 or more that we aim at in a metal, to keep within our limits on one calculation's memory and time.", "The electrons are smeared by 0.15 eV, which weakens any anomaly that comes from the Fermi surface.", "The sums over the modes are given whether or not the crystal survives to each temperature, and leave out anharmonicity, thermal expansion and the electrons' part.", "The k-points can move a metal's low modes far: in our tests a denser mesh raised one by half in one metal, and made a large imaginary one real in another.", "An instability that the Fermi surface causes between the calculated wavevectors could be missed, as could a weak one to a uniform strain.", "The Debye temperature is that of a Debye spectrum with the same mean frequency, and can lie far from the usual one, which rests on the sound waves.", "The dispersion's lines are in the reciprocal axes of the conventional cell, and run from Γ up to the wave that doubles the primitive cell. A point with * is interpolated, which is least sure for the lowest branches, and can make a real mode imaginary.", "Wavevectors q are in the reciprocal axes of the conventional cell.", "The values leave out spin–orbit coupling."], "values": {"has_imaginary_modes": false, "highest_frequency_cm-1": 434, "optical_frequencies_at_gamma_cm-1": [76, 95, 97, 114, 122, 133, 134, 136, 149, 156, 160, 170, 171, 172, 198, 211, 212, 212, 221, 235, 248, 248, 250, 286, 290, 291, 296, 302, 311, 312, 317, 325, 326, 332, 333, 334, 338, 349, 354, 375, 382, 393, 395, 418, 432], "frequencies_at_zone_boundary_cm-1": {"q = (0, 0, 1/2)": [48, 53, 54, 62, 73, 92, 99, 123, 129, 140, 142, 143, 151, 158, 168, 172, 189, 200, 210, 211, 213, 222, 234, 247, 249, 252, 288, 288, 292, 294, 302, 311, 312, 317, 325, 328, 332, 334, 334, 335, 351, 352, 375, 385, 393, 394, 414, 434], "q = (1/2, 0, 0)": [82, 87, 89, 108, 114, 116, 124, 132, 136, 139, 140, 141, 144, 160, 162, 164, 183, 188, 203, 203, 211, 218, 224, 229, 245, 249, 274, 289, 292, 292, 300, 306, 309, 320, 322, 325, 329, 330, 334, 340, 346, 353, 371, 388, 393, 399, 409, 426], "q = (1/2, 0, 1/2)": [83, 88, 90, 104, 117, 117, 121, 125, 130, 139, 142, 145, 151, 161, 161, 165, 182, 185, 204, 210, 212, 215, 216, 233, 245, 251, 273, 289, 292, 294, 300, 304, 308, 320, 321, 322, 330, 333, 333, 340, 350, 352, 371, 390, 394, 396, 409, 427], "q = (0, 1/2, 0)": [92, 92, 106, 106, 117, 117, 146, 146, 158, 158, 163, 163, 172, 172, 183, 183, 198, 198, 206, 206, 211, 211, 231, 231, 240, 240, 272, 272, 280, 280, 296, 296, 337, 337, 340, 340, 355, 355, 371, 371, 375, 375, 383, 383, 389, 389, 408, 408], "q = (1/2, 1/2, 0)": [92, 92, 108, 108, 122, 122, 133, 133, 146, 146, 158, 158, 173, 173, 178, 178, 183, 183, 200, 200, 208, 208, 218, 218, 222, 222, 267, 267, 277, 277, 287, 287, 340, 340, 345, 345, 362, 362, 368, 368, 370, 370, 381, 381, 388, 388, 399, 399], "q = (1/2, 1/2, 1/2)": [93, 93, 107, 107, 122, 122, 133, 133, 145, 145, 159, 159, 171, 171, 178, 178, 183, 183, 201, 201, 207, 207, 218, 218, 222, 222, 266, 266, 278, 278, 287, 287, 340, 340, 344, 344, 361, 361, 367, 367, 372, 372, 381, 381, 388, 388, 399, 399], "q = (0, 1/2, 1/2)": [93, 93, 109, 109, 117, 117, 136, 136, 160, 160, 164, 164, 177, 177, 184, 184, 197, 197, 206, 206, 211, 211, 230, 230, 241, 241, 272, 272, 281, 281, 296, 296, 336, 336, 340, 340, 355, 355, 371, 371, 375, 375, 385, 385, 390, 390, 404, 404]}, "dispersion_cm-1": {"(ζ, 0, 0)": {"ζ = 0": [0, 0, 0, 76, 95, 97, 114, 122, 133, 134, 136, 149, 156, 160, 170, 171, 172, 198, 211, 212, 212, 221, 235, 248, 248, 250, 286, 290, 291, 296, 302, 311, 312, 317, 325, 326, 332, 333, 334, 338, 349, 354, 375, 382, 393, 395, 418, 432], "ζ = 1/4*": [56, 59, 84, 86, 99, 107, 110, 127, 131, 135, 137, 152, 153, 156, 165, 170, 179, 193, 201, 205, 218, 224, 235, 240, 244, 248, 279, 289, 291, 294, 301, 309, 311, 318, 323, 325, 331, 333, 334, 337, 346, 354, 373, 386, 393, 396, 414, 429], "ζ = 1/2": [82, 87, 89, 108, 114, 116, 124, 132, 136, 139, 140, 141, 144, 160, 162, 164, 183, 188, 203, 203, 211, 218, 224, 229, 245, 249, 274, 289, 292, 292, 300, 306, 309, 320, 322, 325, 329, 330, 334, 340, 346, 353, 371, 388, 393, 399, 409, 426]}, "(0, ζ, 0)": {"ζ = 0": [0, 0, 0, 76, 95, 97, 114, 122, 133, 134, 136, 149, 156, 160, 170, 171, 172, 198, 211, 212, 212, 221, 235, 248, 248, 250, 286, 290, 291, 296, 302, 311, 312, 317, 325, 326, 332, 333, 334, 338, 349, 354, 375, 382, 393, 395, 418, 432], "ζ = 1/4*": [79, 82, 91, 95, 102, 114, 118, 131, 132, 147, 148, 154, 159, 168, 169, 183, 188, 199, 204, 213, 218, 227, 228, 233, 233, 242, 275, 279, 287, 297, 304, 307, 321, 323, 335, 337, 347, 352, 357, 359, 362, 364, 373, 385, 387, 390, 405, 419], "ζ = 1/2": [92, 92, 106, 106, 117, 117, 146, 146, 158, 158, 163, 163, 172, 172, 183, 183, 198, 198, 206, 206, 211, 211, 231, 231, 240, 240, 272, 272, 280, 280, 296, 296, 337, 337, 340, 340, 355, 355, 371, 371, 375, 375, 383, 383, 389, 389, 408, 408]}, "(0, 0, ζ)": {"ζ = 0": [0, 0, 0, 76, 95, 97, 114, 122, 133, 134, 136, 149, 156, 160, 170, 171, 172, 198, 211, 212, 212, 221, 235, 248, 248, 250, 286, 290, 291, 296, 302, 311, 312, 317, 325, 326, 332, 333, 334, 338, 349, 354, 375, 382, 393, 395, 418, 432], "ζ = 1/4*": [27, 30, 42, 69, 82, 99, 113, 122, 127, 136, 140, 147, 153, 157, 169, 172, 183, 199, 211, 212, 212, 222, 235, 247, 248, 251, 286, 289, 291, 295, 302, 311, 312, 317, 325, 326, 332, 333, 334, 336, 350, 353, 375, 384, 393, 394, 416, 433], "ζ = 1/2": [48, 53, 54, 62, 73, 92, 99, 123, 129, 140, 142, 143, 151, 158, 168, 172, 189, 200, 210, 211, 213, 222, 234, 247, 249, 252, 288, 288, 292, 294, 302, 311, 312, 317, 325, 328, 332, 334, 334, 335, 351, 352, 375, 385, 393, 394, 414, 434]}}, "density_of_states": {"bin_width_cm-1": 25, "percent_of_modes": [0, 0, 1, 5, 7, 8, 10, 6, 10, 6, 3, 7, 5, 10, 9, 7, 3, 1]}, "mean_frequency_cm-1": 245, "mean_frequency_by_element_cm-1": {"Ni": 203, "Pt": 123, "Si": 307}, "debye_temperature_of_the_mean_frequency_K": 470, "widest_gap_cm-1": 12, "branch_groups": [{"branches": 26, "range_cm-1": [0, 252], "kinetic_energy_percent": {"Ni": 58, "Pt": 22, "Si": 20}}, {"branches": 22, "range_cm-1": [264, 434], "kinetic_energy_percent": {"Si": 85, "Ni": 14}}], "zero_point_energy_meV_per_atom": 45.6, "vibrational_free_energy_meV_per_atom": {"50 K": 45, "100 K": 44, "200 K": 32, "298 K": 10, "600 K": -96, "1000 K": -294}, "vibrational_entropy_J_per_K_mol_atoms": {"50 K": 1.4, "100 K": 6.2, "200 K": 16.7, "298 K": 24.9, "600 K": 41.2, "1000 K": 53.6}, "isochoric_heat_capacity_J_per_K_mol_atoms": {"50 K": 3.6, "100 K": 10.8, "200 K": 19.0, "298 K": 21.9, "600 K": 24.1, "1000 K": 24.6}, "isochoric_specific_heat_at_298_K_J_per_g_K": 0.363, "mean_on_site_force_constant_N_per_m": {"Ni": 160, "Pt": 216, "Si": 167}, "rms_displacement_along_one_axis_at_298_K_Å": {"Ni": 0.069, "Pt": 0.062, "Si": 0.071}, "rms_displacement_along_one_axis_at_0_K_Å": {"Ni": 0.04, "Pt": 0.029, "Si": 0.047}, "rms_displacement_by_axis_at_298_K_Å": {"Ni": {"a": 0.065, "b": 0.076, "c": 0.067}, "Pt": {"a": 0.058, "b": 0.069, "c": 0.059}, "Si": {"a": 0.071, "b": 0.07, "c": 0.072}}}, "structure": {"cell": {"a": 5.217, "b": 3.423, "c": 11.401, "beta": 90.28}, "sites": [["Ni", "2e", 0.0028, 0.25, 0.3506], ["Ni", "2e", 0.5063, 0.25, 0.9011], ["Ni", "2e", 0.5065, 0.25, 0.4096], ["Pt", "2e", 0.0048, 0.25, 0.8423], ["Si", "2e", 0.1781, 0.25, 0.5401], ["Si", "2e", 0.2009, 0.25, 0.0415], ["Si", "2e", 0.6632, 0.25, 0.219], ["Si", "2e", 0.676, 0.25, 0.6957]], "relaxed_in": "r²SCAN", "starting_structure": "an ordered model of a disordered alloy, made by putting other elements into a structure from the Materials Project or the Crystallography Open Database and relaxing it with the learned potential PET-OMat"}, "ground_state": {"method": "r²SCAN", "program": "dft", "energy_above_hull_meV_per_atom": 6, "magnetic_order": "none"}, "notes_on_the_results": {"notes": ["The zone's boundary is listed only where a wave doubles the cell. The softest mode there has 62% of its kinetic energy on Pt, 21% on Ni and 17% on Si, and moves the atoms mostly along b."]}, "run_times": {"this_property": ["r²SCAN single point, 177 runs: from 21 s (16 atoms, 384 k-points) to 4.2 min (64 atoms, 96 k-points) on 16 vCPUs, summing to 5.5 h.", "phonopy, phonon spectrum and thermal properties from given force constants (16 atoms): 2 s on 4 vCPUs (AMD EPYC).", "phonopy, phonon density of states from given force constants (16 atoms): 2 s on 4 vCPUs (AMD EPYC).", "phonopy, phonon dispersion from given force constants (16 atoms): 2 s on 4 vCPUs (AMD EPYC).", "Together these used 87 vCPU-hours."]}}